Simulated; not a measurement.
{"formula": "KBrF6", "space_group": "R-3m", "property": "refractive index and optical absorption", "method": {"name": "r²SCAN by independent particles, moved to HSE06's gap, without excitons, local fields, phonons or spin–orbit coupling", "program": "dft", "known_error": "In our tests on 54 crystals with direct gaps over 1.2 eV, it missed the refractive index measured below the gap by 3% on average, while Abbe numbers were about a quarter too high, and absorption near the edge was often only half the measured."}, "notes": ["The onsets rest on HSE06's gap, which is too narrow in such halides, and leave out excitons, which lower a real edge and so take back part of that error. In our tests on five, that gap lay from 1.5 eV under the measured edge of absorption to 0.3 above it.", "Coordinates of k are in the reciprocal axes of the conventional cell.", "The remaining notes are on the crystal's structure and ground state.", "The gap of a halide in r²SCAN is typically 25 to 35% too narrow, by our tests."], "caution": "Some of these results are doubtful; see the notes after them.", "structure": {"cell": {"a": 7.581, "c": 7.284}, "sites": [["K", "3a", 0, 0, 0], ["Br", "3b", 0, 0, 0.5], ["F", "18h", 0.1149, 0.8851, 0.6538]], "relaxed_in": "r²SCAN", "starting_structure": "a calculated one from the Materials Cloud three-dimensional crystals database, as copied in the data set Massive Atomic Diversity"}, "values": {"refractive_index_at_long_wavelengths": 1.72, "electronic_permittivity": 2.97, "refractive_index_at_589_nm": 1.77, "refractive_index_at_589_nm_by_polarisation": {"across c": 1.76, "along c": 1.79}, "birefringence_at_long_wavelengths": 0.028, "birefringence_at_589_nm": 0.026, "abbe_number": 21, "onset_of_direct_absorption_at_1_per_μm_eV": 5.04, "onset_above_band_gap_eV": 0.03, "onset_of_direct_absorption_at_10_per_μm_eV": 5.05, "direct_absorption_at_589_nm_per_μm": 0, "efficiency_of_an_ideal_solar_cell_0.5_μm_thick_by_direct_absorption_percent": 0.0}, "ground_state": {"method": "r²SCAN", "program": "dft", "energy_above_hull_meV_per_atom": 0, "magnetic_order": "none"}, "notes_on_the_results": {"notes": ["Every transition is moved up by 0.92 eV, which makes the least direct gap 5.04 eV, as in HSE06. The band gap in HSE06 is 5.01 eV, and without phonons nothing is absorbed between the two.", "The transition across r²SCAN's least direct gap, at a point near k = (0, 0.08, 0.79), is allowed: its Kane energy 2|p|²/m is 1.08 eV, as a mean over polarisations (1.6 across c and 0.00 along c). Another strong transition lies only 0.03 eV higher, and isn't counted.", "The polarisations' onsets lie close together: their spread, from where one reaches 1 per μm to where all do, is 0.07 eV.", "Up to 12 eV, the mean ε₂, smoothed, has peaks of 7.4 at 5.3 eV, 1.7 at 6.9 eV and 8.0 at 8.6 eV.", "Spin–orbit coupling, which is left out, narrows the least direct gap by 0.23 eV, and may move the onsets by as much."]}, "run_times": {"this_property": ["HSE06 single point with band energies (8 atoms, 54 k-points, bands at 4 k-points): 8 s on 16 vCPUs (AMD EPYC).", "r²SCAN single point with independent-particle optics, 2 runs (8 atoms, 175 k-points): 5 s (1 k-point for the optics, 15 empty bands) and 82 s (26 empty bands) on 4 vCPUs (AMD EPYC).", "Together these used 7.9 vCPU-minutes."]}}